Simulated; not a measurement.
{"formula": "Ca3Zn2In", "space_group": "P4/mmm", "property": "Bader charges", "method": {"name": "r²SCAN, with Bader's analysis of the density", "program": "our DFT code", "known_error": "In our tests on over 100 crystals, our DFT code's and VASP's mean charges of an element differed by 0.01 e in the median, and by about 0.3 e at most, in perchlorates, where our DFT code's match a calculation with all the electrons."}, "notes": ["A Bader charge is not an oxidation state: in a salt it's usually smaller, and in an alloy it also counts how the atoms share the space.", "Our own script averages the atoms' charges, and gives any maximum of the density on a bond between two like atoms of a non-metal or metalloid to those atoms.", "Electrons between the atoms, as in an electride, count as an atom's unless the density has a maximum there."], "structure": {"cell": {"a": 3.689, "c": 11.327}, "sites": [["Ca", "1a", 0, 0, 0], ["Ca", "2g", 0, 0, 0.3181], ["Zn", "2h", 0.5, 0.5, 0.1609], ["In", "1d", 0.5, 0.5, 0.5]], "relaxed_in": "r²SCAN", "starting_structure": "a calculated one from the Alexandria database"}, "values": {"mean_charges_e": {"Ca": 1.3, "Zn": -1.3, "In": -1.3}, "mean_basin_volumes_Å3": {"Ca": 15.5, "Zn": 33.6, "In": 40.4}}, "ground_state": {"method": "r²SCAN", "program": "our DFT code", "energy_above_hull_meV_per_atom": 41, "magnetic_order": "none"}, "run_times": {"this_property": ["Our DFT code, r²SCAN single point with Bader charges (6 atoms, 588 k-points): 15 s on 4 vCPUs (AMD EPYC)."]}}